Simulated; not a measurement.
{"formula": "Ba2InSbSe5", "space_group": "Cmc2_1", "property": "relaxed structure and ground state", "method": {"name": "vdW-DF2", "program": "VASP 6.6.1", "in_general": "The crystal is relaxed with density functional theory in VASP, a plane-wave PAW code, using vdW-DF2, a nonlocal van der Waals functional, with spin. DFT starts from a learned potential's guess (PET-MAD or PET-OMat) where that lies near the starting structure, and from the starting structure too where the guess goes far. A few collinear magnetic orders are tried wherever a moment survives, and the relaxation keeps the starting symmetry unless such an order lowers it. All this is at 0 K, for perfectly ordered crystals, without zero-point energy, spin–orbit coupling or a Hubbard U. VASP gives the energies, forces and stresses, and our own optimiser moves the atoms and the cell, with the stress corrected for the finite cutoff."}, "values": {"volume_Å3_per_atom": 33.62, "density_g_per_cm3": 4.97, "formation_energy_eV_per_atom": -1.245, "band_gap_eV": 0.65, "least_direct_gap_eV": 0.86, "magnetic_order": "none"}, "structure": {"cell": {"a": 4.466, "b": 19.86, "c": 13.646}, "sites": [["Ba", "4a", 0, 0.1123, 0], ["Ba", "4a", 0, 0.1294, 0.3773], ["In", "4a", 0, 0.4407, 0.2402], ["Sb", "4a", 0, 0.2199, 0.6626], ["Se", "4a", 0, 0.0433, 0.6276], ["Se", "4a", 0, 0.2811, 0.019], ["Se", "4a", 0, 0.3123, 0.3193], ["Se", "4a", 0, 0.3551, 0.6857], ["Se", "4a", 0, 0.4957, 0.9107]], "relaxed_in": "vdW-DF2", "starting_structure": "a measured one from the Crystallography Open Database", "before_relaxation": {"space_group": "Cmc2_1", "cell": {"a": 4.305, "b": 18.968, "c": 13.034}, "sites": [["Ba", "4a", 0, 0.1133, 0], ["Ba", "4a", 0, 0.128, 0.3789], ["In", "4a", 0, 0.4389, 0.238], ["Sb", "4a", 0, 0.2205, 0.6642], ["Se", "4a", 0, 0.0442, 0.6281], ["Se", "4a", 0, 0.2834, 0.0225], ["Se", "4a", 0, 0.3099, 0.3173], ["Se", "4a", 0, 0.3561, 0.6868], ["Se", "4a", 0, 0.4982, 0.9101]]}}, "measured": ["Measured at 153 K: a = 4.305 Å, b = 18.968 Å and c = 13.034 Å (Hao et al., Journal of Solid State Chemistry, 2012; COD 1562734). The relaxed volume is 13.7% larger. In the measured cell, the relaxed fractional coordinates put every atom within 0.06 Å of its measured place."], "notes_on_the_results": {"notes": ["Relaxed Ba₂InSbSe₅: space group Cmc2_1, 18 atoms in the primitive cell, 33.62 Å³ per atom, 4.97 g/cm³", "Neighbours: Ba1 and Ba2 have 8 Se at 3.36 to 3.82 Å. In has 4 Se (1 at 2.65, 2 at 2.73 and 1 at 2.77 Å) [InSe₄ tetrahedron, angles 96 to 116°]. Sb has 5 Se (1 at 2.70, 2 at 2.97 and 2 at 3.16 Å) [SbSe₅ square pyramid; 1 more Se at 3.54 Å]. Se1 has 2 In at 2.73 Å (110° apart) and 2 Ba at 3.55 and 3.82 Å. Se2 has 2 Sb at 2.97 Å (97° apart) and 3 Ba (1 at 3.36 and 2 at 3.45 Å). Se3 has 1 In at 2.77 Å, 2 Sb at 3.16 Å and 3 Ba (2 at 3.65 and 1 at 3.72 Å). Se4 has 1 Sb at 2.70 Å and 4 Ba (2 at 3.44 and 2 at 3.45 Å). Se5 has 1 In at 2.65 Å and 4 Ba (2 at 3.37 and 2 at 3.44 Å).", "Formation energy: −1.245 eV per atom, from bcc Ba (space group Im-3m), tetragonal In (space group I4/mmm), rhombohedral Sb (space group R-3m) and trigonal Se (space group P3_121).", "Magnetism: no moments survive from a start with parallel spins.", "Band gap (vdW-DF2): 0.65 eV, indirect, from a point near k = (0.26, 1, 0) to Γ. The least direct gap is 0.86 eV, at Γ. Here k is in the reciprocal axes of the conventional cell."]}, "run_times": {"this_calculation": ["VASP, vdW-DF2 single point, 2 runs (18 atoms): 2.5 min (10 k-points, spin-polarised, light settings) and 3.2 min (40 k-points) on 32 vCPUs (AMD EPYC).", "The learned potential PET-OMat, finite-difference Hessian to precondition DFT's relaxation (18 atoms): 14 s on 4 vCPUs (AMD EPYC).", "VASP, vdW-DF2 relaxation (18 atoms, 20 k-points, 4 steps): 6.1 min on 32 vCPUs (AMD EPYC).", "VASP, vdW-DF2 single point with band energies (18 atoms, 40 k-points, bands at 111 k-points): 15 min on 32 vCPUs (Intel Xeon).", "Together these used 14 vCPU-hours."]}}